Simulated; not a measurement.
{"step": "CH3OH* → CH3* + OH*", "covered_by": "F*, 12 in the cell, or 10.8 a nm²", "face": "Mo(321)", "about": "Part of a network of reactions for the thermal atomic layer deposition of Mo on itself. The slab was cut from the crystal at rev-vdW-DF2's lattice (a = 3.149 Å), and is 8.2 Å thick, with its lowest 45% of atoms held. It has narrow (110) terraces, between close-packed steps. In rev-vdW-DF2's tests of this slab with Cl, CO and an adatom, a finer k-mesh than the energies' moved an energy of adsorption by up to 0.02 eV (0.9%), a wider cell (where the site was the same) by 0.010 eV (0.5%), and more held layers by 0.007 eV (0.4%), where the percentages are of those energies' mean size.", "method": "Plane-wave PAW DFT in our DFT code. rev-vdW-DF2 made the structures and vibrations, from starts that learned potentials proposed, and r²SCAN+rVV10, optB88-vdW and RPBE are single points on those structures. optB88-vdW is close kin to rev-vdW-DF2, so their agreement shows little. RPBE has no dispersion, so it binds large fragments too weakly, to the slab and to each other. A star marks what is adsorbed. Energies are electronic, with no zero-point energy unless they say so. PET-MAD ran with D3 dispersion. The slab is Mo66, with its lowest 30 atoms held, in a cell of 1.11 nm² by 25 Å, with a dipole correction. Its k-mesh is 2×2 shifted for structures and 3×3 for energies, which are extrapolated from a Gaussian smearing of 0.2 eV. Each energy had a search for lower electronic states. rev-vdW-DF2's also tested for a magnet, and the other methods have spin only where it found one. In a bond or a structure the slab's atoms are marked (s) and the layer's (l), and z is from the slab's highest atom under the layer alone. Atoms count as bonded within 1.22 times the sum of their covalent radii plus 0.1 Å, and hollows of different stacking aren't told apart. Wavenumbers are with the slab held still, so by the reduced mass the stretch of a bond to one of its atoms is too low, by up to about half where that atom is much the lighter. The layer is held still too, so the stretch of a heavy atom's bond to one of its light atoms can be several times too low. The layer's copies are spectators, and whatever the equation names is added to them. Every structure has that same count, which stay whole on the slab but are arranged anew, and its energy is taken against the layer alone, as its own search arranged it, which needn't be the lowest way. What is added can squeeze the spectators into the rest of a small cell, which can cost more than on a wide face at this coverage. Only a metal atom that is added, bare or in a complex, may bond to spectators, and not if one of its ligands is their like. Any other bond to one counts as another species, and so as another step. Whether such a layer would form, or last at a process's temperature, isn't tested here. Each reactant and product is at its lowest found, in a cell of its own with the whole layer.", "the_layer_alone_in_rev-vdW-DF2": {"copies_by_their_bonds": {"F to 2 Mo": 6, "F to 3 Mo": 6}}, "search": "The learned potential PET-MAD began 18 scans and 40 guesses with the bonds half made, tried tops in 112 further arrangements of the spectators, and refined the lowest. DFT tried 3 of its lowest paths, and a lower one may exist. Moves between sites, of the spectators too, are taken to be faster than the step.", "known_errors": ["Against 15 barriers of small molecules on Ru, Rh, Ir and NiAl, derived from measurements (three are those of functionals that match molecular beams, one of them RPBE), the mean absolute error was 0.41 eV (46% of the mean size) in rev-vdW-DF2, 0.50 (55%) in r²SCAN+rVV10, 0.35 (39%) in optB88-vdW and 0.16 (18%) in RPBE. On average rev-vdW-DF2 put the 7 from the gas 0.56 eV (77%) too low, the 5 splittings on the surface 0.29 eV (31%) too low and the 3 recombinations 0.28 eV (22%) too high. In rev-vdW-DF2, 29 differences between them of over 0.2 eV (0.87 on average) were 58% off, and 86% had the right sign. So rev-vdW-DF2 missed our pass mark (0.2 eV and 25%, with differences under 50% off and 85% right in sign). RPBE met it. Trends between faces are barely tested. No measured case had a halogen, a precursor or a large ligand, or was on Mo or a silicide.", "That check is of clean faces. Among spectators only two values were checked, water's binding among O on Ru and CO's barrier to burning among O on Rh (with 0.44 of a layer, against the measured 0.5), and the mean absolute error was 0.18 eV (20% of the mean size) in rev-vdW-DF2, 0.33 (37%) in r²SCAN+rVV10, 0.18 (21%) in optB88-vdW and 0.27 (30%) in RPBE. These are too few for a pass.", "A lower arrangement may exist. A fragment that is no step's reactant has seldom had such a start.", "Of 161 random states and tops on covered faces, a search twice as long from another seed found one lower by over 0.1 eV for 29 (18%), by 1.12 eV at most, and only a higher one for 25. It found one for 1 of the 2 that had none.", "In 14 random cases with no spin in the narrower cells, VASP's r²SCAN+rVV10 gave the saddles' heights over their two ends within 0.008 eV of this program's on average (1.0% of their mean size), and 0.04 eV at worst."], "outcome": "The top is a saddle that was converged on DFT's forces, with a negative curvature along its mode. DFT relaxations from its two sides gave the structures before and after it. Those could stop at 0.05 eV/Å, so either may be a shelf and no true minimum.", "top_above_the_reactants_eV": {"covered": {"rev-vdW-DF2": 1.14, "r²SCAN+rVV10": 0.9, "optB88-vdW": 1.1, "RPBE": 1.12, "range": "0.24 eV, 23% of their mean size (0.24 eV without RPBE)"}, "clean": {"rev-vdW-DF2": 0.79, "r²SCAN+rVV10": 0.77, "optB88-vdW": 0.72, "RPBE": 0.74}}, "top_above_the_free_molecule_eV": {"covered": {"rev-vdW-DF2": 0.5, "r²SCAN+rVV10": 0.16, "optB88-vdW": 0.39, "RPBE": 1.26, "range": "1.10 eV, 190% of their mean size (0.34 eV without RPBE)", "signs": "agree"}, "clean": {"rev-vdW-DF2": -0.25, "r²SCAN+rVV10": -0.43, "optB88-vdW": -0.32, "RPBE": 0.29}}, "top_above_the_products_eV": {"covered": {"rev-vdW-DF2": 2.09, "r²SCAN+rVV10": 2.05, "optB88-vdW": 1.97, "RPBE": 1.66, "range": "0.43 eV, 22% of their mean size (0.12 eV without RPBE)"}, "clean": {"rev-vdW-DF2": 3.09, "r²SCAN+rVV10": 3.31, "optB88-vdW": 3.03, "RPBE": 3.0}}, "reaction_energy_eV": {"covered": {"rev-vdW-DF2": -0.94, "r²SCAN+rVV10": -1.15, "optB88-vdW": -0.87, "RPBE": -0.53, "range": "0.62 eV, 71% of their mean size (0.28 eV without RPBE)", "signs": "agree"}, "clean": {"rev-vdW-DF2": -2.3, "r²SCAN+rVV10": -2.55, "optB88-vdW": -2.31, "RPBE": -2.26}}, "rise_of_the_top_from_the_clean_face_eV": {"rev-vdW-DF2": 0.75, "r²SCAN+rVV10": 0.59, "optB88-vdW": 0.71, "RPBE": 0.97, "range": "0.38 eV, 50% of their mean size (0.16 eV without RPBE)", "signs": "agree"}, "rates": {"about": "By transition-state theory, at kT/h over the highest in free energy of the top and the two sides, with no tunnelling, diffusion or count of equivalent paths. Where two fragments meet, a constant is per site, and is to be multiplied by both coverages. The adsorbate's atoms vibrate harmonically on a rigid slab, with imaginary modes and those under 50 cm⁻¹ raised to that, which understates the entropy of what is loosely bound. They leave out the layer's own vibrations and the entropy of its arrangements.", "°C": [200, 300, 400], "forward": {"rev-vdW-DF2_zero_point_change_to_the_top_eV": -0.24, "rev-vdW-DF2_prefactor_over_the_top_at_300_°C_per_s": "9.3e+14", "log10_rate_constant_per_s": {"rev-vdW-DF2": [5.1, 7.0, 8.4], "r²SCAN+rVV10": [7.8, 9.2, 10.3], "optB88-vdW": [5.6, 7.4, 8.7], "RPBE": [5.3, 7.2, 8.6], "range": [2.7, 2.2, 1.9], "range_without_RPBE": [2.7, 2.2, 1.9]}}, "backward": {"rev-vdW-DF2_zero_point_change_to_the_top_eV": -0.11, "rev-vdW-DF2_prefactor_over_the_top_at_300_°C_per_s": "1.3e+15", "log10_rate_constant_per_s": {"rev-vdW-DF2": [-6.2, -2.3, 0.4], "r²SCAN+rVV10": [-5.7, -2.0, 0.7], "optB88-vdW": [-4.9, -1.3, 1.3], "RPBE": [-1.6, 1.5, 3.6], "range": [4.6, 3.8, 3.2], "range_without_RPBE": [1.3, 1.0, 0.9]}}, "from_the_gas": {"about": "Of an ideal gas that is trapped at every collision, and then either leaves or takes this step, on 15 sites a nm². It assumes a free way to where the path begins, which may be a ready hole in the layer, so the real chance may be orders of magnitude lower.", "collisions_per_site_and_s_at_10_Pa": [14000.0, 13000.0, 12000.0], "log10_chance_per_collision_if_the_way_in_is_free": {"rev-vdW-DF2": [-6.2, -5.3, -4.6], "r²SCAN+rVV10": [-2.6, -2.3, -2.0], "optB88-vdW": [-5.0, -4.3, -3.7], "RPBE": [-14.3, -12.0, -10.3], "range": [11.7, 9.7, 8.3], "range_without_RPBE": [3.6, 3.0, 2.6]}}}, "in_rev-vdW-DF2": {"apart": {"CH3OH*": "O to 2 Mo", "CH3*": "C to 2 Mo", "OH*": "O to 3 Mo"}, "along_the_path": {"before": {"eV_against_the_top_on_the_structures_mesh": -1.27, "parting_C1–O5_Å": 1.47, "bonded": "O to 2 Mo"}, "top": {"eV_against_the_top_on_the_structures_mesh": 0.0, "parting_C1–O5_Å": 2.51, "bonded": "O to 2 Mo"}, "after": {"eV_against_the_top_on_the_structures_mesh": -2.08, "parting_C1–O5_Å": 2.8, "bonded": "C to 2 Mo; O to 3 Mo"}}, "at_the_top": {"bonds_to_the_slab_Å": {"O5–Mo(s)": [2.09, 2.13]}, "own_bonds_Å": {"C1–H2": 1.09, "C1–H3": 1.09, "C1–H4": 1.09, "O5–H6": 0.98}, "bader_charge_e": -0.46, "bader_charges_e": {"C1": -0.07, "H2": 0.06, "H3": 0.06, "H4": 0.05, "O5": -1.16, "H6": 0.61}, "work_function_eV": {"the_layer_alone": 5.55, "with_it": 5.44}, "moment_of_the_cell_μB": 0.89, "wavenumbers_cm-1": "327i 18 32 40 106 300 326 355 414 480 660 784 1353 1357 3021 3195 3209 3441", "to_the_nearest_spectators_Å": ["H6–F(l) 2.12", "O5–F(l) 2.73", "O5–F(l) 2.82"], "structure_Å": "C1 0.00 0.00 2.80; H2 -0.73 -0.75 3.08; H3 1.06 -0.17 2.99; H4 -0.34 1.00 2.56; O5 0.22 -0.87 0.45; H6 -0.30 -1.53 0.96; Mo(s) 1.91 -1.11 -0.84; Mo(s) -0.08 0.75 -0.83; F(l) -1.69 -3.05 1.49; F(l) 2.05 -2.90 0.27; F(l) -2.00 0.85 0.30"}}, "notes": ["The top's structure and vibrations were found without spin. Its single point has spin, which lowers it by 0.25 eV in rev-vdW-DF2.", "In RPBE the reactant lies above the free molecule at this structure, so barriers and rates from that state mean little there."], "doubts": ["Some of these results are doubtful; see the notes after them."], "notes_on_the_results": {"doubts": ["The top has a force of 0.64 eV/Å in the run that gave its energy."]}, "run_times": ["a search for a fragment's layers with the learned potential PET-MAD (92 atoms): 2,393 s on 16 vCPUs (AMD EPYC).", "anneals by molecular dynamics, and relaxations with a learned potential, and not DFT (78 atoms): 131 s on one shared H100.", "relaxations with a learned potential, and not DFT (78 atoms): 2 s on one shared H100.", "rev-vdW-DF2 relaxation of a slab in our DFT code, 4 runs (78 atoms): 88 to 220 s each on 16 vCPUs (AMD EPYC).", "rev-vdW-DF2 single point on a slab in our DFT code, with a search for lower electronic states, 3 runs (78 to 84 atoms): 23 to 1,153 s each on 16 vCPUs (AMD EPYC, Intel Xeon).", "a search for a fragment's poses with the learned potential PET-MAD (72 atoms): 202 s on 16 vCPUs (Intel Xeon).", "a search for a step's saddles with the learned potential PET-MAD, 2 runs (72 to 84 atoms): 1,015 to 1,617 s each on 16 vCPUs (AMD EPYC).", "a search for a fragment's poses among spectators with the learned potential PET-MAD (84 atoms): 453 s on 16 vCPUs (AMD EPYC).", "rev-vdW-DF2 search for a saddle and its ends in our DFT code, with the learned potential PET-MAD choosing the steps, 2 runs (84 atoms): 1,856 to 8,199 s each on 16 vCPUs (Intel Xeon).", "r²SCAN+rVV10 single point on a slab in our DFT code, with a search for lower electronic states, 2 runs (78 to 84 atoms): 198 to 2,460 s each on 16 vCPUs (AMD EPYC).", "optB88-vdW single point on a slab in our DFT code, with a search for lower electronic states, 2 runs (78 to 84 atoms): 85 to 289 s each on 16 vCPUs (AMD EPYC).", "RPBE single point on a slab in our DFT code, with a search for lower electronic states, 2 runs (78 to 84 atoms): 56 to 805 s each on 16 vCPUs (AMD EPYC, Intel Xeon).", "rev-vdW-DF2 force constants of an adsorbate by finite differences in our DFT code (84 atoms): 1,296 s on 16 vCPUs (Intel Xeon)."]}